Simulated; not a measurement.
{"formula": "NaLa2TaO6", "space_group": "P2_1/c", "property": "Seebeck coefficient against doping and temperature", "of": {"carriers": "holes"}, "method": {"name": "Boltzmann equation at a constant relaxation time, on HSE06's bands with spin–orbit coupling, as our own script fitted them to its levels and r²SCAN's", "program": "The DFT code and BoltzTraP2 26.3.1", "known_error": "In our only tests with gaps over 1 eV in r²SCAN, on three oxides and TiCoSb, whose gaps reach 2.2 eV, it fell short of all 14 measured coefficients, typically by a third."}, "notes": ["BoltzTraP2 interpolated the bands from 184 k-points that symmetry leaves distinct, and misses further points near the edges by about 2 meV.", "Each mass is that of one parabolic band with as many holes and the same conductivity or Seebeck coefficient.", "The values without an axis are for grains of all orientations side by side. In so low a symmetry the axes are the conductivity's principal ones, which are found anew at each doping and temperature.", "While one sign of carrier conducts, the coefficient depends on how the relaxation time changes with energy, and not on its length. The second set of values has scattering in proportion to the density of states, which in doped crystals missed measurements by more, nearly always falling short, and sometimes had the wrong sign.", "Doping only moves the Fermi level in the static crystal's bands, which is crude at 10²¹ per cm³. Phonon drag and polarons are left out, and whether the crystal can be so doped or so heated isn't calculated.", "The remaining notes are on the crystal's structure and ground state.", "In a wide-gap oxide of Ti, V, Nb, Ta, Mo or W, the gap in r²SCAN is typically 0 to 15% below the measured edge of absorption, by our tests."], "caution": "Some of these results are doubtful; see the notes after them.", "values": {"net_doping_per_cm3": [1e+18, 1e+19, 1e+20, 1e+21], "seebeck_coefficient_microvolt_per_K": {"300 K": [752, 553, 355, 162], "600 K": [806, 608, 410, 211], "900 K": [839, 640, 442, 243]}, "seebeck_coefficient_with_scattering_by_density_of_states_microvolt_per_K": {"300 K": [703, 505, 308, 119], "600 K": [778, 580, 382, 186], "900 K": [819, 620, 422, 225]}, "seebeck_coefficient_by_axis_microvolt_per_K": {"best conducting": {"300 K": [758, 560, 362, 168], "600 K": [809, 611, 412, 213], "900 K": [836, 638, 440, 240]}, "second": {"300 K": [733, 535, 337, 142], "600 K": [794, 596, 398, 200], "900 K": [832, 634, 436, 238]}, "third": {"300 K": [765, 566, 369, 175], "600 K": [816, 617, 419, 219], "900 K": [850, 652, 454, 255]}}, "conductivity_over_relaxation_time_1e18_per_ohm_m_s": {"300 K": [0.0065, 0.065, 0.64, 5.7], "600 K": [0.004, 0.04, 0.4, 3.7], "900 K": [0.0029, 0.029, 0.28, 2.7]}, "conductivity_over_relaxation_time_by_axis_1e18_per_ohm_m_s": {"best conducting": {"300 K": [0.0092, 0.092, 0.92, 8.4], "600 K": [0.006, 0.06, 0.6, 5.5], "900 K": [0.0043, 0.043, 0.42, 4.0]}, "second": {"300 K": [0.0062, 0.062, 0.61, 5.1], "600 K": [0.0034, 0.034, 0.34, 3.0], "900 K": [0.0023, 0.023, 0.23, 2.1]}, "third": {"300 K": [0.0039, 0.039, 0.39, 3.7], "600 K": [0.0027, 0.027, 0.27, 2.5], "900 K": [0.002, 0.02, 0.2, 1.9]}}, "fermi_level_below_the_valence_band_top_eV": {"300 K": [-0.17, -0.11, -0.05, 0.02], "600 K": [-0.4, -0.28, -0.16, -0.03], "900 K": [-0.64, -0.46, -0.28, -0.1]}, "conductivity_mass_in_electron_masses": {"300 K": [4.4, 4.4, 4.4, 4.9], "600 K": [7.0, 7.0, 7.1, 7.7], "900 K": [9.9, 9.9, 9.9, 11]}, "seebeck_mass_in_electron_masses": {"300 K": [7.4, 7.4, 7.3, 6.8], "600 K": [5.6, 5.6, 5.6, 5.3], "900 K": [4.8, 4.8, 4.8, 4.6]}, "highest_power_factor_over_relaxation_time_1e10_W_per_m_K2_s": {"300 K": 15, "600 K": 16, "900 K": 16}, "doping_at_that_power_factor_per_cm3": {"300 K": 8e+20, "600 K": 1e+21, "900 K": 1e+21}, "seebeck_coefficient_at_that_power_factor_microvolt_per_K": {"300 K": 181, "600 K": 211, "900 K": 243}, "gap_of_these_bands_eV": 5.69}, "structure": {"cell": {"a": 5.692, "b": 5.975, "c": 9.882, "beta": 124.32}, "sites": [["Na", "2a", 0, 0, 0], ["La", "4e", 0.2293, 0.0587, 0.7456], ["Ta", "2d", 0.5, 0, 0.5], ["O", "4e", 0.1634, 0.1753, 0.4489], ["O", "4e", 0.2615, 0.7226, 0.4304], ["O", "4e", 0.3884, 0.0521, 0.2718]], "relaxed_in": "r²SCAN", "starting_structure": "a calculated one from the Materials Project"}, "ground_state": {"method": "r²SCAN", "program": "dft", "energy_above_hull_meV_per_atom": 0, "magnetic_order": "none"}, "notes_on_the_results": {"notes": ["The bands are r²SCAN's, corrected by a fit to HSE06's own levels at 50 k-points. Near the edges the fit misses a point that is left out of it by about 14 meV, on average.", "The bands have a gap of 5.69 eV, against a gap of 4.53 eV in r²SCAN with spin–orbit coupling. HSE06 places f bands only roughly, so these results would be unreliable if the narrow f bands of La lay near a band edge, which this calculation doesn't tell.", "Within 0.3 eV of their top, the valence bands have maxima at the zone-boundary point k = (0, 0.5, 0) (one valley, shared by 2 bands), at a point near k = (0.28, 0, −0.3) (2 valleys, 0.05 eV lower), at the zone-boundary point k = (0.5, 0, −0.5) (one valley, 0.12 eV lower), at a point near k = (0.49, 0.12, −0.63) (one valley, 0.19 eV lower) and further off at other points. Here k is in the reciprocal axes of the conventional cell. Near the conduction band's bottom the fit misses one of HSE06's own levels by 29 meV. Valleys with a barrier of under 15 meV between them count as one.", "The highest power factor is sought among the dopings of 10¹⁷ to 10²¹ per cm³ that give the coefficient the carriers' own sign, and leave the Fermi level within 0.5 eV of the gap. At 600 and 900 K it is still rising at one of those limits."]}, "run_times": {"this_property": ["r²SCAN+SOC single point with band energies, 7 runs (20 atoms, 36 k-points): from 16 s (bands at 8 k-points) to 41 s (bands at 57 k-points) on 16 vCPUs (AMD EPYC), summing to 3.5 min.", "Gaussian-process model of a hybrid's correction to the bands, 4 runs: 2 to 3 s each on 4 vCPUs (AMD EPYC), summing to 10 s.", "HSE06+SOC single point with band energies, 4 runs (20 atoms, 18 k-points, light settings): from 65 s to 83 s (both of those: bands at 9 k-points) on 32 vCPUs (AMD EPYC), summing to 5.0 min.", "BoltzTraP2, band interpolation and Boltzmann transport (20 atoms, 21 bands, 184 irreducible k-points): 7 s on 4 vCPUs (AMD EPYC).", "BoltzTraP2, band interpolation and search for valleys (20 atoms, 21 bands, 184 irreducible k-points): 3 s on 4 vCPUs (AMD EPYC).", "Together these used 3.6 vCPU-hours."]}}